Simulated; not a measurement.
{"fragment": "Ru(CO)2", "formula": "RuC2O2", "face": "Ru(10-15)", "about": "Part of a network of reactions for the thermal atomic layer deposition of Ru on itself. The slab was cut from the crystal at rev-vdW-DF2's lattice (a = 2.711, c = 4.276 Å), and is 7.2 Å thick, with its lowest 50% of atoms held. It has narrow (0001) terraces, between steps of both close-packed sorts. In rev-vdW-DF2's tests of this slab with Cl, CO and an adatom, a finer k-mesh than the energies' moved an energy of adsorption by up to 0.01 eV (0.6%), a wider cell (where the site was the same) by 0.01 eV (0.6%), and more held layers by 0.13 eV (7.0%), where the percentages are of those energies' mean size.", "method": "Plane-wave PAW DFT. rev-vdW-DF2 made the structures and vibrations, from starts that learned potentials proposed, and r²SCAN+rVV10, optB88-vdW and RPBE are single points on those structures. optB88-vdW is close kin to rev-vdW-DF2, so their agreement shows little, and RPBE has no dispersion, so it binds large fragments too weakly. A star marks what is adsorbed. Each fragment is alone in its cell on a clean face, where a film that grows is crowded and rough. Energies are electronic, with no zero-point energy unless they say so. The slab is Ru80, with its lowest 40 atoms held, in a cell of 1.35 nm² by 25 Å, with a dipole correction. Its k-mesh is 2×2 shifted for structures and 3×3 for energies, which are extrapolated from a Gaussian smearing of 0.2 eV. Each energy had a search for lower electronic states. rev-vdW-DF2's also tested for a magnet, and the other methods have spin only where it found one. Free molecules and solids were relaxed in rev-vdW-DF2 too, in cells and meshes of their own, and each method has one cutoff for them and the slab. Atoms count as bonded within 1.22 times the sum of their covalent radii plus 0.1 Å, and hollows of different stacking aren't told apart. Wavenumbers are with the slab held still, so by the reduced mass the stretch of a bond to one of its atoms is too low, by up to about half where that atom is much the lighter.", "search": "The learned potential PET-MAD relaxed 112 starts, which were made by docking it at random sites. It then tried 96 changes to the lowest. Another learned potential relaxed 144 more starts. DFT relaxed 6 of the proposed structures. Its state came from none of those searches' starts, but from a second search or a saddle's descent.", "known_errors": ["Against 9 binding energies of H, O and small molecules on Ru, Rh and Ir, derived from measurements, the mean absolute error was 0.33 eV (29% of the mean size) in rev-vdW-DF2, 0.49 (43%) in r²SCAN+rVV10, 0.33 (29%) in optB88-vdW and 0.29 (25%) in RPBE. In rev-vdW-DF2, all of them were too strong. RPBE's error is mostly that of NH₃ and two alkanes, which it binds too weakly or not at all. In rev-vdW-DF2, 7 differences between them of over 0.2 eV (0.61 on average) were 25% off, and 100% had the right sign. So rev-vdW-DF2 missed our pass mark (0.2 eV and 25%, with differences under 50% off and 85% right in sign). Trends between faces are barely tested. No measured case had a halogen, a precursor or a large ligand, or was on Mo or a compound.", "In all 26 whole reactions that were checked against tabulated enthalpies (of metal halides, carbonyls and RuO₄), all four methods put the way from the gaseous precursor to the film too far uphill, by a mean 1.6 to 1.9 eV a molecule (47% to 57% of the mean size). Their spread doesn't show this error, and how it's shared among the steps is unknown.", "A random 75 early fragments were searched again, about three times as hard and from another seed. In rev-vdW-DF2 that found a state over 0.1 eV lower (3% of a mean formation energy) in 6 of them, by at most 0.8 eV. The larger ones among them had had about 50 to 65 starts on PET-MAD, where later ones have 112."], "first_starts_that_became_something_else_on_PET-MAD": {"Ru(CO)* + CO*": 2}, "formation_energy_eV": {"reaction": "Ru(solid) + 2 CH4(g) + 2 H2O(g) → Ru(CO)2* + 6 H2(g)", "rev-vdW-DF2": 1.87, "r²SCAN+rVV10": 2.16, "optB88-vdW": 1.76, "RPBE": 2.65, "range": "0.89 eV, 42% of their mean size (0.40 eV without RPBE)", "signs": "agree"}, "in_rev-vdW-DF2": {"bonded": "Ru to 5 Ru; C to 1 Ru; C to 2 Ru", "bonds_to_the_slab_Å": {"Ru1–Ru(s)": [2.51, 2.51, 2.64, 2.69, 2.69], "C2–Ru(s)": [1.97], "C4–Ru(s)": [2.16, 2.16]}, "own_bonds_Å": {"Ru1–C2": 2.11, "C2–O3": 1.19, "Ru1–C4": 2.06, "C4–O5": 1.19}, "bader_charge_e": -0.63, "bader_charges_e": {"Ru1": 0.25, "C2": 0.67, "O3": -1.08, "C4": 0.56, "O5": -1.04}, "work_function_eV": {"clean": 4.87, "with_it": 5.36}, "d_band_centre_of_the_bonded_atoms_when_clean_eV": -1.45, "largest_move_of_a_slab_atom_Å": 0.15, "wavenumbers_cm-1": "46 108 123 128 135 180 182 203 246 323 374 386 387 1710 1771", "poses_and_their_eV_above_it_on_the_structures_mesh": [["Ru to 5 Ru; C to 1 Ru; C to 2 Ru", 0.0], ["Ru to 5 Ru; C to 1 Ru (×2)", 0.08], ["Ru to 5 Ru; C to 2 Ru", 0.11], ["Ru to 5 Ru; C to 1 Ru (×2); O to 1 Ru (×2)", 0.17]], "structure_Å": "Ru1 0.00 0.00 0.60; C2 -1.97 -0.22 1.32; O3 -2.28 -0.27 2.46; C4 1.81 0.19 1.55; O5 2.15 0.23 2.70; Ru(s) -0.20 1.41 -1.47; Ru(s) 0.11 -1.42 -1.47; Ru(s) -2.32 -0.25 -0.62; Ru(s) 2.07 1.57 -0.10; Ru(s) 2.37 -1.08 -0.10"}, "run_times": ["a search for a fragment's poses with the learned potential PET-MAD (85 atoms): 874 s on 16 vCPUs (Intel Xeon).", "relaxations with a learned potential, and not DFT (85 atoms): 32 s on one shared H100.", "rev-vdW-DF2 relaxation of a slab, 7 runs (80 to 85 atoms): 45 to 754 s each on 16 vCPUs (AMD EPYC, Intel Xeon).", "rev-vdW-DF2 single point on a slab, with a search for lower electronic states, 4 runs (80 to 85 atoms): 31 to 785 s each on 16 vCPUs (AMD EPYC, Intel Xeon).", "r²SCAN+rVV10 single point on a slab, with a search for lower electronic states, 2 runs (80 to 85 atoms): 170 to 743 s each on 16 vCPUs (AMD EPYC, Intel Xeon).", "optB88-vdW single point on a slab, with a search for lower electronic states, 2 runs (80 to 85 atoms): 45 to 239 s each on 16 vCPUs (AMD EPYC, Intel Xeon).", "RPBE single point on a slab, with a search for lower electronic states, 2 runs (80 to 85 atoms): 39 to 67 s each on 16 vCPUs (AMD EPYC).", "rev-vdW-DF2 force constants of an adsorbate by finite differences in the DFT code (85 atoms): 774 s on 16 vCPUs (AMD EPYC)."]}